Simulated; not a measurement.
{"formula": "Y3Cu2Ge3", "space_group": "Cmcm", "property": "relaxed structure and formation energy", "method": {"name": "r²SCAN", "program": "dft", "known_error": "On alloys and other crystals with few anions or none in our tests, it missed measured formation enthalpies by 0.05 eV per atom and volumes by 1.5% on average. Its competing phases and elements may have used any of our builds. Put on one zero, their energies agreed within 0.13 meV per atom in nine of ten, but about one magnetic run in fifty ended in another state."}, "notes": ["A learned potential took the relaxation's first steps, and DFT finished it. No distortion of lower symmetry was looked for, except any that an order of spins or orbitals brings, so the crystal may be unstable against one.", "The hull is built from a list of measured and predicted phases of these elements, in the same method. Most of those were relaxed by a learned potential and then loosely by DFT, which in a few left the potential's cell as it was.", "In our tests the cohesive energies of 22 transition metals missed by 0.4 eV per atom on average, and a compound carries its elements' errors in proportion.", "The states at the Fermi level are averaged over about 0.1 eV.", "A label such as Y1 counts that element's sites, in the structure's order.", "The formation energy is relative to hcp Y (ferromagnetic in r²SCAN, unlike the real metal; the moments lower that metal by about 40 meV per Y atom), fcc Cu and diamond Ge.", "Our list of phases has no other structure of this formula, so none was compared.", "r²SCAN can give a metal moments that are too large, or that the real one lacks, and can choose the wrong order."], "caution": "Some of these results are doubtful; see the notes after them.", "structure": {"cell": {"a": 4.2, "b": 10.563, "c": 14.114}, "sites": [["Y", "4c", 0, 0.1316, 0.25], ["Y", "8f", 0, 0.4156, 0.1129], ["Cu", "8f", 0, 0.2886, 0.5919], ["Ge", "4c", 0, 0.8337, 0.25], ["Ge", "8f", 0, 0.1134, 0.0413]], "relaxed_in": "r²SCAN", "before_relaxation": {"source": "a calculated one from the Alexandria database", "space_group": "Cmcm", "cell": {"a": 4.227, "b": 10.599, "c": 14.197}, "sites": [["Y", "4c", 0, 0.1341, 0.25], ["Y", "8f", 0, 0.417, 0.1128], ["Cu", "8f", 0, 0.2878, 0.5932], ["Ge", "4c", 0, 0.838, 0.25], ["Ge", "8f", 0, 0.1142, 0.0415]]}}, "values": {"formation_energy_eV_per_atom": -0.767, "energy_above_hull_meV_per_atom": 52, "cohesive_energy_eV_per_atom": 4.74, "band_gap_eV": 0.0, "states_at_fermi_level_per_eV_per_atom": 0.36, "unenhanced_sommerfeld_coefficient_mJ_per_K2_per_mol_of_atoms": 0.84, "density_g_per_cm3": 6.49, "volume_Å3_per_atom": 19.57, "magnetic_order": "ferromagnetic", "kind_of_order_is_decided_in_this_method": false, "net_moment_μB_per_formula_unit": 1.06, "dimensions_of_bonding": 3, "is_polar": false, "nearest_neighbours_Å": {"Cu–Ge": 2.45, "Y–Ge": 2.95}, "neighbours": {"Y1": "5 Ge (2 at 2.95, 2 at 2.99 and 1 at 3.15 Å), 4 Cu at 3.18 Å and 6 Y (2 at 3.57 and 4 at 3.66 Å)", "Y2": "7 Ge at 2.98 to 3.35 Å, 4 Cu (2 at 3.02, 1 at 3.14 and 1 at 3.19 Å) and 4 Y (1 at 3.57, 1 at 3.65 and 2 at 3.66 Å)", "Cu": "4 Ge (2 at 2.45, 1 at 2.58 and 1 at 2.64 Å) and 6 Y at 3.02 to 3.19 Å", "Ge1": "2 Cu at 2.58 Å (120° apart) and 7 Y (4 at 2.98, 2 at 2.99 and 1 at 3.15 Å)", "Ge2": "3 Cu (2 at 2.45 and 1 at 2.64 Å), 1 Ge at 2.66 Å and 6 Y at 2.95 to 3.35 Å"}, "shortest_distances_of_other_pairs_Å": {"Cu–Cu": 3.44}, "lowest_mixture_of_other_formulas": [{"formula": "YCuGe", "space_group": "P6_3/mmc", "share_of_atoms": 0.75, "formation_energy_eV_per_atom": -0.766, "structure_is_by_analogy": true}, {"formula": "YGe", "space_group": "Cmcm", "share_of_atoms": 0.25, "formation_energy_eV_per_atom": -0.977, "structure_is_from": "the Materials Project"}], "energy_above_that_mixture_meV_per_atom": 52}, "notes_on_the_results": {"notes": ["The magnetic order is undecided, since the lowest states are too close to rank with confidence."]}, "run_times": {"relaxation_and_ground_state": ["The learned potential PET-MAD, first guess at the structure, which DFT may not use (16 atoms): 11 s on 4 vCPUs (AMD EPYC).", "r²SCAN single point, 2 runs (16 atoms): 14 s (40 k-points, spin-polarised) and 15 s (180 k-points, light settings) on 4 vCPUs (AMD EPYC).", "r²SCAN single point, 13 runs (spin-polarised): from 10 s (16 atoms, 180 k-points, light settings) to 98 s (32 atoms, 90 k-points, light settings) on 16 vCPUs, summing to 8.1 min.", "r²SCAN relaxation, 2 runs (16 atoms, spin-polarised): 54 s (180 k-points, 7 steps) and 87 s (288 k-points, 4 steps) on 16 vCPUs (Intel Xeon).", "r²SCAN single point with band energies (16 atoms, 288 k-points, bands at 147 k-points, spin-polarised): 31 s on 16 vCPUs (AMD EPYC).", "Together these used 3.0 vCPU-hours."]}}